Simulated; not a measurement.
{"material": "amorphous GaTbO₃ on monolayer WSe₂", "family": "amorphous insulators on monolayer channels", "design": {"channel": "WSe2", "host": "Ga", "guest": "Tb", "share": 0.5, "nitrogen": 0}, "what": "band alignment of amorphous GaTbO₃ and monolayer WSe₂, as the mean of 15 stacks", "method": "A stack is periodic, with one perfect trigonal prismatic sheet of 12 formula units between the two faces of a film of the insulator. The film was melted and quenched alone by the learned potential PET-MAD, with every mass set to 25 u, and four hydrogens on each face, which extra anions balance (two H₂O in an oxide). Restraints kept it within 21 Å, the anions apart, and each hydrogen on an anion near its face. That potential, with D3's dispersion, laid the sheet on the film and set the stack's height. Then r²SCAN+rVV10 relaxed its atoms for up to about eight steps at Γ, and r²SCAN at one other k-point lined up the sheet and the film's middle by the potentials at their atoms. The insulator's edges are medians over 6 cells of the glass alone, which PET-MAD quenched and r²SCAN relaxed. They are from PBE0 with 1/ε∞ of exact exchange, in one snapshot of PET-MAD's zero-point and 300 K vibrations. The sheet is cut from the 2H crystal, as r²SCAN+rVV10 relaxes that. Its edges are the free sheet's in HSE06, each moved as spin–orbit coupling moves r²SCAN's. The code is our DFT code, but for the crystal, the spin–orbit shifts and the glass's ε∞, which are VASP's. The optical permittivity is from r²SCAN in VASP.", "check_against_measurements": {"summary": "This method failed its check, against 20 barriers for holes by photoemission on MoS₂ and WS₂ of one or more layers. A change of insulator was 1.31 eV off (root mean square), where 0.5 was allowed and predicting no change gives 1.28. The values were 1.0 eV off, and the worst, one each of TiO₂ and ZnO, 2.5 eV. Three changes of channel on silica were 0.95 eV off, against 0.57. Six conduction edges by internal photoemission were from 0.4 eV too low to 1.4 eV too high. These figures are from before hydrogen was tethered to the anions in the melt. The channel's gap, which the barrier for electrons subtracts, is unchecked, as are the density, the permittivity and the bonds.", "properties": {}}, "known_limit": "Where our DFT code holds a lanthanide's 4f shell in the core, it uses pslibrary's PAW files with an added f projector. That projector was set by agreement with VASP, so a repeat in VASP isn't wholly independent.", "caveats": ["The barriers rest on the dipoles of the film's faces, which the potential and the assumed amount of hydrogen set, and the standard errors leave that out. The potential feels no long-range field, and nothing keeps a film unpolarised. So a stack's barriers are for the film's middle, between faces whose own can differ by 2 eV. An insulator that is grown on a sheet may meet it quite differently, and its screening of the sheet's gap isn't included.", "A stack has a gap if r²SCAN gives it over 0.3 eV at its one k-point. The others are averaged in, and the mean is unsound if they are the majority.", "The learned potential treated Tb as Y. DFT has Tb with its 4f shell in the core, so the edges leave out any 4f levels.", "By our own rule, a cell is partly crystallised if its cations' strongest Bragg peak is over half a perfect crystal's. Glassy ones have 0.15 to 0.4 of it, and some lie between.", "The hybrid's gaps of these glasses can miss those of real films by about 2 eV either way. Silica's is 9.9 eV against a measured 8.9 (Afanas'ev and Stesmans, 2000).", "The quick quench leaves defects in some films, such as molecules of water, or silicon with under four anions."], "percent_of_stacks_with_a_gap": 100.0, "channel_gap_ev": 1.763, "values": {"electron_barrier_ev": 1.194, "hole_barrier_ev": 2.238, "insulator_gap_ev": 5.194, "density_g_cm3": 6.681, "optical_permittivity": 3.603}, "standard_errors_of_sampling": {"electron_barrier_ev": 0.106, "hole_barrier_ev": 0.101, "insulator_gap_ev": 0.055, "density_g_cm3": 0.061, "optical_permittivity": 0.029}, "standard_deviation_between_stacks_ev": 0.378, "with_the_glass_edges_from": {"r2scan": {"electron_barrier_ev": 0.565, "hole_barrier_ev": 1.102}, "hse06": {"electron_barrier_ev": 0.925, "hole_barrier_ev": 1.802}, "dielectric_dependent_pbe0_at_rest": {"electron_barrier_ev": 1.372, "hole_barrier_ev": 2.377}}, "partly_crystallised_but_counted_with_the_rest": {"stacks": "0 of 15", "cells_of_the_glass": "0 of 6"}, "estimate_for_four_sheets": {"how": "No such stack was calculated. Four free sheets' edges are placed by the potentials at their outermost sheet's atoms, in the monolayer's line-up. They are from a 6×6 k-mesh, which can widen the gap by about 0.1 eV.", "electron_barrier_ev": 1.31, "hole_barrier_ev": 2.295, "channel_gap_ev": 1.59}, "definitions": "The barrier for holes is the channel's valence edge less the insulator's, and that for electrons is the insulator's conduction edge less the channel's. By our own rule, the glass's valence edge passes over one filled level for every 20 anions, which in oxides usually puts it 0.2 to 0.7 eV under the highest, and with nitrogen can put it further. Its conduction edge passes over up to as many empty levels that are spread over fewer than ten atoms.", "run_times": ["r²SCAN and HSE06 on the channel in our DFT code, 2 runs (3 to 12 atoms): 24 to 45 s each on 16 vCPUs (AMD EPYC, Intel Xeon).", "melt, quench and vibrations of the glass with PET-MAD, 6 runs (110 atoms): 2,431 to 2,535 s each on 4 vCPUs (AMD EPYC).", "r²SCAN relaxation of the glass in our DFT code, 6 runs (110 atoms): 120 to 667 s each on 16 vCPUs (AMD EPYC).", "levels of the glass in our DFT code, once with HSE06 and twice with dielectric-dependent PBE0, 6 runs (110 atoms): 600 to 714 s each on 16 vCPUs (AMD EPYC, Intel Xeon).", "melt and quench of the film with PET-MAD, 16 runs (142 atoms): 2,154 to 3,027 s each on 4 vCPUs (AMD EPYC).", "relaxation of the sheet on the film with PET-MAD and D3, 16 runs (178 atoms): 396 to 761 s each on 4 vCPUs (AMD EPYC).", "r²SCAN+rVV10 relaxation of the stack in our DFT code, 15 runs (178 atoms): 100 to 294 s each on 16 vCPUs (AMD EPYC, Intel Xeon).", "r²SCAN+rVV10 relaxation of the stack in our DFT code, with no result as it stopped with an error, 2 runs: 269 to 291 s each on 16 vCPUs (AMD EPYC)."]}